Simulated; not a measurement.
{"formula": "Ba2IrCu", "space_group": "Amm2", "property": "Bader charges", "method": {"name": "r²SCAN, with Bader's analysis of the density", "program": "our DFT code", "known_error": "In our tests on over 100 crystals, our DFT code's and VASP's mean charges of an element differed by 0.01 e in the median, and by about 0.3 e at most, in perchlorates, where our DFT code's match a calculation with all the electrons."}, "notes": ["Sites are numbered by element in the order of the structure's list, and are given only where an element's atoms differ by 0.05 e or more.", "A Bader charge is not an oxidation state: in a salt it's usually smaller, and in an alloy it also counts how the atoms share the space.", "Our own script averages the atoms' charges, and gives any maximum of the density on a bond between two like atoms of a non-metal or metalloid to those atoms.", "Electrons between the atoms, as in an electride, count as an atom's unless the density has a maximum there.", "The values leave out spin–orbit coupling."], "caution": "The crystal's structure or ground state is in some doubt; see the notes after the results.", "values": {"mean_charges_e": {"Ba": 1.09, "Ir": -1.57, "Cu": -0.61}, "charges_of_unlike_sites_e": {"Ba1": 1.05, "Ba2": 1.12}, "mean_basin_volumes_Å3": {"Ba": 30.1, "Ir": 34.9, "Cu": 23.6}}, "structure": {"cell": {"a": 4.663, "b": 4.725, "c": 10.772}, "sites": [["Ba", "2a", 0, 0, 0], ["Ba", "2b", 0.5, 0, 0.2904], ["Ir", "2a", 0, 0, 0.6793], ["Cu", "2b", 0.5, 0, 0.605]], "relaxed_in": "r²SCAN", "starting_structure": "a calculated one from the Alexandria database"}, "ground_state": {"method": "r²SCAN", "program": "our DFT code", "energy_above_hull_meV_per_atom": 68, "magnetic_order": "none"}, "notes_on_the_results": {"notes": ["The remaining notes are on the crystal's structure and ground state.", "Another structure of this formula, one from OQMD in space group R3m, lies 61 meV per atom below the crystal.", "Spin–orbit coupling takes the ground state's density of states at the Fermi level from 0.24 to 0.35 per eV per atom."]}, "run_times": {"this_property": ["Our DFT code, r²SCAN single point with Bader charges (4 atoms, 1,792 k-points): 1.7 min on 4 vCPUs (Intel Xeon)."]}}